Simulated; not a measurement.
{"formula": "ZnGa3ON3", "space_group": "P1", "property": "Seebeck coefficient against doping and temperature", "of": {"carriers": "holes"}, "method": {"name": "Boltzmann equation at a constant relaxation time, on HSE06's bands with spin–orbit coupling, as our own script fitted them to its levels and r²SCAN's", "program": "The DFT code and BoltzTraP2 26.3.1", "known_error": "In our only tests with gaps over 1 eV in r²SCAN, on three oxides and TiCoSb, whose gaps reach 2.2 eV, it fell short of all 14 measured coefficients, typically by a third. Our checks add no k-points between the lines that a note describes, so a value can occasionally be off by several times what they show, above all where many bands cross near an edge, as in a supercell."}, "notes": ["Each mass is that of one parabolic band with as many holes and the same conductivity or Seebeck coefficient.", "While one sign of carrier conducts, the coefficient depends on how the relaxation time changes with energy, and not on its length. The second set of values has scattering in proportion to the density of states, which in doped crystals missed measurements by more, nearly always falling short, and sometimes had the wrong sign.", "Doping only moves the Fermi level in the static crystal's bands, which is crude at 10²¹ per cm³. Phonon drag and polarons are left out, and whether the crystal can be so doped or so heated isn't calculated.", "The remaining notes are on the crystal's structure and ground state.", "The gap of an oxide of Zn, Cd, In or tetravalent Sn in r²SCAN is often half the real one."], "caution": "Some of these results are doubtful; see the notes after them.", "values": {"net_doping_per_cm3": [1e+18, 1e+19, 1e+20, 1e+21], "seebeck_coefficient_microvolt_per_K": {"300 K": [608, 412, 226, 87], "600 K": [720, 522, 328, 155], "900 K": [781, 582, 386, 200]}, "seebeck_coefficient_with_scattering_by_density_of_states_microvolt_per_K": {"300 K": [530, 334, 160, 47], "600 K": [648, 450, 258, 99], "900 K": [714, 516, 320, 146]}, "seebeck_coefficient_by_axis_microvolt_per_K": {"best conducting": {"300 K": [588, 391, 210, 90], "600 K": [714, 516, 323, 155], "900 K": [778, 580, 384, 198]}, "second": {"300 K": [642, 445, 250, 83], "600 K": [729, 530, 333, 153], "900 K": [782, 583, 386, 199]}, "third": {"300 K": [585, 388, 203, 81], "600 K": [714, 516, 324, 175], "900 K": [813, 615, 420, 248]}}, "conductivity_over_relaxation_time_1e18_per_ohm_m_s": {"300 K": [0.018, 0.18, 1.7, 15], "600 K": [0.016, 0.16, 1.6, 15], "900 K": [0.015, 0.15, 1.5, 14]}, "conductivity_over_relaxation_time_by_axis_1e18_per_ohm_m_s": {"best conducting": {"300 K": [0.032, 0.32, 2.9, 24], "600 K": [0.025, 0.25, 2.5, 23], "900 K": [0.023, 0.23, 2.3, 22]}, "second": {"300 K": [0.021, 0.21, 2.1, 21], "600 K": [0.021, 0.21, 2.1, 20], "900 K": [0.02, 0.2, 2.0, 19]}, "third": {"300 K": [0.0017, 0.017, 0.15, 1.0], "600 K": [0.0013, 0.013, 0.12, 1.1], "900 K": [0.0012, 0.012, 0.12, 1.2]}}, "fermi_level_below_the_valence_band_top_eV": {"300 K": [-0.12, -0.06, 0.01, 0.13], "600 K": [-0.3, -0.18, -0.05, 0.1], "900 K": [-0.5, -0.32, -0.14, 0.07]}, "conductivity_mass_in_electron_masses": {"300 K": [1.6, 1.6, 1.6, 1.9], "600 K": [1.8, 1.8, 1.8, 1.9], "900 K": [1.9, 1.9, 1.9, 2.0]}, "seebeck_mass_in_electron_masses": {"300 K": [2.4, 2.5, 2.6, 3.0], "600 K": [2.9, 2.9, 2.9, 3.2], "900 K": [3.1, 3.1, 3.1, 3.2]}, "highest_power_factor_over_relaxation_time_1e10_W_per_m_K2_s": {"300 K": 11, "600 K": 35, "900 K": 57}, "doping_at_that_power_factor_per_cm3": {"300 K": 7e+20, "600 K": 1e+21, "900 K": 1e+21}, "seebeck_coefficient_at_that_power_factor_microvolt_per_K": {"300 K": 106, "600 K": 155, "900 K": 200}, "gap_of_these_bands_eV": 2.61}, "structure": {"cell": {"a": 6.395, "b": 6.395, "c": 10.393, "alpha": 90.03, "beta": 90.05, "gamma": 119.99}, "sites": [["Zn", "1a", 0, 0, 0], ["Zn", "1a", 0.1609, 0.8238, 0.2469], ["Zn", "1a", 0.4902, 0.496, 0.4992], ["Zn", "1a", 0.6615, 0.8387, 0.7503], ["Ga", "1a", 0.1494, 0.3239, 0.7559], ["Ga", "1a", 0.1569, 0.3376, 0.2557], ["Ga", "1a", 0.1579, 0.8303, 0.7543], ["Ga", "1a", 0.4832, 0.9973, 0.0055], ["Ga", "1a", 0.4829, 0.487, 0.0044], ["Ga", "1a", 0.5011, 0.0031, 0.5057], ["Ga", "1a", 0.6481, 0.828, 0.2561], ["Ga", "1a", 0.6577, 0.3231, 0.7541], ["Ga", "1a", 0.6584, 0.3285, 0.2543], ["Ga", "1a", 0.983, 0.4841, 0.5039], ["Ga", "1a", 0.985, 0.0023, 0.5061], ["Ga", "1a", 0.9913, 0.4963, 0.0042], ["O", "1a", 0.1554, 0.8286, 0.4501], ["O", "1a", 0.4846, 0.4846, 0.7016], ["O", "1a", 0.6442, 0.8216, 0.9498], ["O", "1a", 0.9831, 1.0011, 0.1995], ["N", "1a", 0.1498, 0.326, 0.4403], ["N", "1a", 0.1599, 0.338, 0.9402], ["N", "1a", 0.16, 0.8228, 0.9407], ["N", "1a", 0.4841, 0.9993, 0.69], ["N", "1a", 0.4898, 0.4957, 0.1915], ["N", "1a", 0.4992, 0.0016, 0.1899], ["N", "1a", 0.6564, 0.3294, 0.9406], ["N", "1a", 0.6594, 0.3262, 0.4404], ["N", "1a", 0.6602, 0.8367, 0.441], ["N", "1a", 0.9837, 0.4865, 0.19], ["N", "1a", 0.9896, 0.4962, 0.6905], ["N", "1a", 0.9998, 0.9996, 0.6908]], "relaxed_in": "r²SCAN", "starting_structure": "a calculated one from the Open Quantum Materials Database"}, "ground_state": {"method": "r²SCAN", "program": "dft", "energy_above_hull_meV_per_atom": 32, "magnetic_order": "none"}, "notes_on_the_results": {"notes": ["The bands are r²SCAN's, corrected by a fit to HSE06's own levels at 37 k-points. Near the edges the fit misses a point that is left out of it by about 3 meV, on average.", "The bands have a gap of 2.61 eV, against a gap of 1.68 eV in r²SCAN with spin–orbit coupling.", "Within 0.3 eV of their top, the valence bands have maxima at Γ (one valley), at the zone-boundary point k = (0, 0, 0.5) (one valley, 0.11 eV lower), at the zone-boundary point k = (0, 0, 0.5) (one valley, 0.19 eV lower) and at Γ (one valley, in one spin–orbit branch, 0.27 eV lower). Here k is in the reciprocal axes of the conventional cell. Valleys with a barrier of under 15 meV between them count as one. Where the coupling parts the spins, a valley that is named for a point may lie beside it. Where two bands cross, the interpolation can make the crossing look like a valley.", "The sums count the calculated bands' states within 1.2 eV of the band edges, with BoltzTraP2's limit on the Fermi function's argument (fd._FD_XMAX) set to 60. For the second set, our script finds the mean squared velocity at each energy in bins of 0.005 meV, on up to eight randomly shifted k-meshes.", "BoltzTraP2 interpolated the bands from 832 k-points that symmetry leaves distinct, and misses further points near the edges by about 1 meV. The crystal's lattice planes lie up to 10.4 Å apart, so each k-point near a band edge was put on a line of 12 across the zone, at right angles to those planes. As a check, the sums were repeated with lines of half as many, and with a Fourier series that is smoother from one line to the next, each time with other random shifts. That changes the given tables of Seebeck coefficients and conductivities by 1% or less, with a coefficient's size taken as at least 86 μV/K and at most 500.", "The values without an axis are for grains of all orientations side by side. In so low a symmetry the axes are the conductivity's principal ones, which are found anew at each doping and temperature. It can conduct under 5% as well along the third as it does at best, so the coefficient there is of little use.", "The highest power factor is sought among the dopings of 10¹⁷ to 10²¹ per cm³ that give the coefficient the carriers' own sign, and leave the Fermi level within 0.5 eV of the gap. At 600 and 900 K it is still rising at one of those limits."]}, "run_times": {"this_property": ["r²SCAN+SOC single point with band energies, 10 runs (32 atoms, 32 k-points): from 64 s (bands at 52 k-points) to 3.1 min (bands at 53 k-points) on 16 vCPUs, summing to 23 min.", "Gaussian-process model of a hybrid's correction to the bands, 3 runs: 4 s each on 4 vCPUs (AMD EPYC), summing to 12 s.", "HSE06+SOC single point with band energies, 5 runs (32 atoms, 12 k-points, bands at 6 k-points, light settings): 2.7 to 7.8 min each on 32 vCPUs, summing to 30 min.", "r²SCAN+SOC single point with band energies, 8 runs (32 atoms, 32 k-points): from 3.4 min to 5.0 min (both of those: bands at 54 k-points) on 16 vCPUs (Intel Xeon), summing to 35 min.", "BoltzTraP2, band interpolation and Boltzmann transport, 3 runs (32 atoms, 22 bands): from 25 s to 38 s (both of those: 832 irreducible k-points) on 4 vCPUs, summing to 93 s.", "BoltzTraP2, band interpolation and search for valleys (32 atoms, 22 bands, 407 irreducible k-points): 6 s on 4 vCPUs (Intel Xeon).", "Together these used 31 vCPU-hours."]}}